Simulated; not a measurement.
{"formula": "NaPdPtO4", "space_group": "Imma", "property": "refractive index and optical absorption", "method": {"name": "r²SCAN by independent particles, moved to HSE06's gap, without excitons, local fields, phonons or spin–orbit coupling", "program": "dft", "known_error": "We have no test on magnets, and in our tests on 54 other crystals with direct gaps over 1.2 eV, it missed the refractive index measured below the gap by 3% on average."}, "notes": ["Spin–orbit coupling, which is left out, may change the gap and this spectrum.", "The onsets share the error of HSE06's gap. In our one test on a magnet of a 4d or 5d metal HSE06's gap was about 2 eV wider than the measured one, and in 44 magnetic insulators of 3d metals it missed by 0.7 eV on average.", "The remaining notes are on the crystal's structure and ground state.", "r²SCAN can choose the wrong magnetic order, or give one to a crystal that really has none."], "caution": "Some of these results are doubtful; see the notes after them.", "values": {"refractive_index_at_long_wavelengths": 2.5, "electronic_permittivity": 6.25, "refractive_index_at_589_nm": 2.91, "refractive_index_at_589_nm_by_polarisation": {"along a": 2.73, "along b": 2.76, "along c": 3.21}, "birefringence_at_long_wavelengths": 0.143, "birefringence_at_589_nm": 0.481, "abbe_number": null, "onset_of_direct_absorption_at_1_per_μm_eV": 2.27, "onset_above_band_gap_eV": 0.24, "onset_of_direct_absorption_at_10_per_μm_eV": 2.33, "direct_absorption_at_589_nm_per_μm": 0, "efficiency_of_an_ideal_solar_cell_0.5_μm_thick_by_direct_absorption_percent": 14.8}, "structure": {"cell": {"a": 6.096, "b": 6.227, "c": 9.413}, "sites": [["Na", "4e", 0, 0.25, 0.6407], ["Pd", "4c", 0.25, 0.25, 0.25], ["Pt", "4a", 0, 0, 0], ["O", "8h", 0, 0.0361, 0.213], ["O", "8i", 0.2118, 0.25, 0.0046]], "relaxed_in": "r²SCAN", "starting_structure": "a calculated one from the Alexandria database"}, "ground_state": {"method": "r²SCAN", "program": "dft", "energy_above_hull_meV_per_atom": 22, "magnetic_order": "antiferromagnetic"}, "notes_on_the_results": {"notes": ["Every transition is moved up by 1.25 eV, which makes the least direct gap 2.27 eV, as in HSE06. The band gap in HSE06 is 2.03 eV, and without phonons nothing is absorbed between the two.", "The transition across r²SCAN's least direct gap is forbidden or nearly so: its Kane energy 2|p|²/m is under 0.01 eV. The first transition at that point whose mean Kane energy is 1 eV or more lies 2.15 eV higher. But absorption is strong just above that gap, so the transition across the least direct gap doesn't describe the edge.", "The polarisations' onsets lie close together: their spread, from where one reaches 1 per μm to where all do, is 0.05 eV.", "Up to 9 eV, the mean ε₂, smoothed by 0.1 eV, has peaks of 4.2 at 2.5 eV, 5.1 at 3.7 eV and 6.8 at 6.3 eV.", "The mean index doesn't rise from 656 nm to 486, where it is 2.76 and 2.30, so it has no Abbe number.", "Sunlight (AM1.5G) offers 13.9 mA/cm² above the band gap of 2.03 eV, of which a film 500 nm thick on a mirror, with no reflection at its front, absorbs 9.4 by direct transitions. With only the radiative loss of a perfect absorber with that gap, a film's efficiency would be 14.8%. That is as uncertain as the absorption near the edge.", "The shift exceeds the gap that it corrects, so the strength of the absorption near the edge is uncertain. Where that absorption is strong, the index is uncertain too, even at long wavelengths. In a magnet one shift for all transitions is crude, and those within an ion's own shell, which colour many such crystals, are missing. If p, d or f levels of Pt form a band edge, spin–orbit coupling mixes them, which can brighten a weak or forbidden transition, though not one that parity forbids.", "The remaining notes are on the crystal's structure and ground state.", "Without a U, the gap in r²SCAN of a compound with moments on an open d shell can be several times too narrow."]}, "run_times": {"this_property": ["HSE06 single point with band energies (28 atoms, 24 k-points, bands at 6 k-points, spin-polarised): 2.9 min on 16 vCPUs (Intel Xeon).", "r²SCAN single point with independent-particle optics (28 atoms, 96 k-points, 24-point k-mesh for the optics, 257 bands, k·p interpolation between the k-points, spin-polarised): 55 s on 16 vCPUs (AMD EPYC).", "r²SCAN single point with independent-particle optics (28 atoms, 96 k-points, 1 k-point for the optics, 76 empty bands, spin-polarised): 68 s on 16 vCPUs (Intel Xeon).", "Together these used 79 vCPU-minutes."]}}